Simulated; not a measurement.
{"formula": "MgFeIr4Ga2", "space_group": "P4/mmm", "property": "magnetocrystalline anisotropy and orbital moments", "method": {"name": "r²SCAN with spin–orbit coupling, in the projected form, by second variation, summed by tetrahedra", "program": "dft", "known_error": "On 20 ferromagnetic metals in our tests, given their measured structures and orders, it had the measured easy direction for 16 and the anisotropy constant within a factor of two for 10, but another order can reverse its sign. r²SCAN has no unique form for spins that can tilt. On 60 random magnets with small cells, in the DFT code but with smearing, older PAW data and coarser k-meshes, the spin–orbit part in its multicollinear form, which we trust less, differed from the projected form's by a median of 21%, and had the other sign for 6. In the projected form, second variation came within 10% of self-consistent runs for 56 of the 58 of those that had both."}, "notes": ["With so heavy an element, second variation can be a third off a self-consistent result.", "The anisotropy is for 0 K, and includes the dipolar energy. We haven't tested the orbital moments against measurements.", "The remaining notes are on the crystal's structure and ground state.", "r²SCAN can give a metal moments that are too large, or that the real one lacks, and can choose the wrong order."], "structure": {"cell": {"a": 4.276, "c": 6.046}, "sites": [["Mg", "1a", 0, 0, 0], ["Fe", "1d", 0.5, 0.5, 0.5], ["Ir", "4i", 0, 0.5, 0.257], ["Ga", "1b", 0, 0, 0.5], ["Ga", "1c", 0.5, 0.5, 0]], "relaxed_in": "r²SCAN", "starting_structure": "a calculated one from the Open Quantum Materials Database"}, "values": {"anisotropy_constant_MJ_per_m3": -2.53, "anisotropy_energy_meV_per_magnetic_atom": -1.7, "easy_plane_at_right_angles_to": "c", "direction_is_clear_of_the_k_point_error": true, "field_that_turns_it_out_of_the_plane_T": 14, "spin_magnetisation_T": 0.46, "orbital_moments_μB": {"spins along c": {"Fe": 0.085, "Ir": 0.026}, "spins along a": {"Fe": 0.095, "Ir": 0.024}}}, "ground_state": {"method": "r²SCAN", "program": "dft", "energy_above_hull_meV_per_atom": 0, "magnetic_order": "ferromagnetic"}, "notes_on_the_results": {"notes": ["Spin–orbit coupling is added to the collinear state by second variation. In r²SCAN the spin moments within atomic spheres are Fe 3.39, Ir 0.26 μB.", "The spins lie in the plane at right angles to c. Along c they cost 1.75 meV per magnetic atom more, so K = −2.53 MJ/m³, to within about 0.13 from the k-points and how they are summed.", "In meV per magnetic atom, the energy along a less that along c is made of −1.74 from spin–orbit coupling in second variation with smearing, +0.01 from removing the smearing and −0.02 from the dipolar fields between the atoms (without a sample's shape). Half the change in each element's spin–orbit energy is Mg +0.00, Fe −0.05, Ir −1.14, Ga +0.01. That splits what two elements cause together equally between them, and would add up to the first part if second order were exact.", "Orbital moments are means over a site's atoms, projected on orthogonalised (Löwdin) atomic orbitals, in second variation, and positive where parallel to the atom's spin.", "As a magnet it has no easy axis, and so no magnetic hardness.", "The dipolar part is summed over the spin density of the run without spin–orbit coupling. It leaves out each atom's field on itself, taking an atom to be all the points that lie nearest to it.", "In its projected form, r²SCAN sees the spin density only along the direction that is being tested, so a tilt of the spins away from that direction has no exchange field.", "The finest k-mesh has 11,664 points. The directions' energies are summed on it by tetrahedra, which have no smearing but converge more slowly with the k-mesh. The density, the spin and orbital moments and the elements' shares have a Gaussian smearing of 0.1 eV. The PAW data and the cutoff, of 627 eV, are the defaults of the DFT code."]}, "run_times": {"this_property": ["r²SCAN single point (8 atoms, 432 k-points, spin-polarised): 26 s on 4 vCPUs (Intel Xeon).", "NumPy and SciPy, dipolar sum over the spin density: 5 s on 4 vCPUs (Intel Xeon).", "r²SCAN single point with force-theorem magnetic anisotropy, continued from the converged state, 2 runs (8 atoms, 432 k-points, spin-polarised): 3.8 min (3,456-point k-mesh for the non-self-consistent bands) and 8.0 min (11,664-point k-mesh for the non-self-consistent bands) on 4 vCPUs (Intel Xeon).", "Together these used 49 vCPU-minutes."]}}